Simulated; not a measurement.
{"formula": "Mn2Fe7", "space_group": "P-3m1", "property": "relaxed structure and formation energy", "method": {"name": "r²SCAN", "program": "dft", "known_error": "On magnetic metals in our tests, it missed measured formation enthalpies by 0.08 eV per atom and volumes by 2% on average. Its competing phases and elements may have used one too. Put on one zero, their energies agreed within 0.13 meV per atom in nine of ten, but about one magnetic run in fifty ended in another state."}, "notes": ["A learned potential took the relaxation's first steps, and DFT finished it. No distortion of lower symmetry was looked for, except any that an order of spins or orbitals brings, so the crystal may be unstable against one.", "The hull is built from a list of measured and predicted phases of these elements, in the same method. Most of those were relaxed by a learned potential and then loosely by DFT, which in a few left the potential's cell as it was.", "In our tests the cohesive energies of 22 transition metals missed by 0.4 eV per atom on average, and a compound carries its elements' errors in proportion.", "The states at the Fermi level are averaged over about 0.1 eV.", "A label such as Fe1 counts that element's sites, in the structure's order.", "The formation energy is relative to antiferromagnetic δ-Mn (lower in r²SCAN than its usual form) and ferromagnetic bcc Fe.", "Our list of phases has no other structure of this formula, so none was compared.", "r²SCAN puts the magnetic metals Cr, Fe and Co too low in energy beside many of their compounds, so one that has been made can seem unstable, most of all where that element is among its competing phases. In our tests, the formation energies of CoSb, Co₂P, Zr₂Co, HfCo₂, FeGe, FeSi and Cr₃Si lay about 0.1 to 0.2 eV per atom above measured ones, but those of Pt's alloys with Cr or Fe (CrPt₃, FePt, FePt₃ and Fe₃Pt) lay about as far below.", "r²SCAN can give a metal moments that are too large, or that the real one lacks, and can choose the wrong order."], "structure": {"cell": {"a": 4.139, "c": 7.588}, "sites": [["Mn", "2d", "1/3", "2/3", 0.2283], ["Fe", "1a", 0, 0, 0], ["Fe", "2c", 0, 0, 0.3386], ["Fe", "2d", "1/3", "2/3", 0.5652], ["Fe", "2d", "1/3", "2/3", 0.8929]], "relaxed_in": "r²SCAN", "before_relaxation": {"source": "a calculated one from the Open Quantum Materials Database", "space_group": "P-3m1", "cell": {"a": 3.974, "c": 7.306}, "sites": [["Mn", "2d", "1/3", "2/3", 0.2224], ["Fe", "1a", 0, 0, 0], ["Fe", "2c", 0, 0, 0.3324], ["Fe", "2d", "1/3", "2/3", 0.5554], ["Fe", "2d", "1/3", "2/3", 0.8886]]}}, "values": {"formation_energy_eV_per_atom": 0.104, "energy_above_hull_meV_per_atom": 104, "cohesive_energy_eV_per_atom": 4.24, "band_gap_eV": 0.0, "states_at_fermi_level_per_eV_per_atom": 0.77, "unenhanced_sommerfeld_coefficient_mJ_per_K2_per_mol_of_atoms": 1.83, "density_g_per_cm3": 7.39, "volume_Å3_per_atom": 12.51, "magnetic_order": "ferromagnetic", "kind_of_order_is_decided_in_this_method": true, "net_moment_μB_per_formula_unit": 26.19, "dimensions_of_bonding": 3, "is_polar": false, "nearest_neighbours_Å": {"Fe–Fe": 2.45, "Mn–Fe": 2.53}, "neighbours": {"Mn": "14 Fe at 2.53 to 2.95 Å", "Fe1": "8 Fe (6 at 2.52 and 2 at 2.57 Å) and 6 Mn at 2.95 Å", "Fe2": "11 Fe (5 at 2.45 to 2.57 and 6 at 2.94 to 2.97 Å) and 3 Mn at 2.53 Å", "Fe3": "10 Fe (7 at 2.49 to 2.59 and 3 at 2.94 Å) and 4 Mn (1 at 2.56 and 3 at 2.86 Å)", "Fe4": "10 Fe (4 at 2.49 to 2.52 and 6 at 2.89 to 2.97 Å) and 4 Mn (1 at 2.55 and 3 at 2.56 Å)"}, "lowest_mixture_of_other_formulas": [{"formula": "Fe", "share_of_atoms": 0.778}, {"formula": "Mn", "share_of_atoms": 0.222}], "energy_above_that_mixture_meV_per_atom": 104}, "run_times": {"relaxation_and_ground_state": ["The learned potential PET-OMat, first guess at the structure, which DFT may not use (9 atoms): 9 s on 4 vCPUs (AMD EPYC).", "r²SCAN single point, 32 runs (9 atoms): from 12 s to 31 s (both of those: 576 k-points, spin-polarised, light settings) on 4 vCPUs, summing to 10 min.", "r²SCAN single point, 23 runs (spin-polarised): from 9 s (18 atoms, 288 k-points, light settings) to 69 s (36 atoms, 200 k-points) on 16 vCPUs, summing to 6.7 min.", "r²SCAN single point, 7 runs (18 atoms, 288 k-points, spin-polarised, light settings): 3 s each on one H100 GPU, summing to 21 s.", "r²SCAN relaxation, 8 runs (spin-polarised): from 12 s (9 atoms, 405 k-points, 6 steps) to 2.7 min (36 atoms, 200 k-points, 8 steps) on 16 vCPUs (AMD EPYC), summing to 6.4 min.", "r²SCAN relaxation, 2 runs (18 atoms, spin-polarised): 4 s (192 k-points, 4 steps) and 6 s (200 k-points, 11 steps) on one H100 GPU.", "r²SCAN single point, 2 runs (9 atoms, spin-polarised, light settings): 59 s (450 k-points) and 99 s (576 k-points) on 4 vCPUs (AMD EPYC).", "r²SCAN single point, 3 runs (spin-polarised, light settings): from 2.2 min (9 atoms, 576 k-points) to 3.0 min (18 atoms, 288 k-points) on 16 vCPUs, summing to 7.8 min.", "r²SCAN single point, with its SCF unconverged, 2 runs (9 atoms, spin-polarised, light settings): 3.6 min (576 k-points) and 5.1 min (450 k-points) on 4 vCPUs (AMD EPYC).", "r²SCAN single point with band energies (9 atoms, 972 k-points, bands at 238 k-points, spin-polarised): 27 s on 16 vCPUs (AMD EPYC).", "Together these used 7.1 vCPU-hours and 31 s of an H100."]}}